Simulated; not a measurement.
{"formula": "La4AgIn", "space_group": "P2_1/m", "property": "relaxed structure and formation energy", "method": {"name": "r²SCAN", "program": "dft", "known_error": "On alloys and other crystals with few anions or none in our tests, it missed measured formation enthalpies by 0.05 eV per atom and volumes by 1.5% on average. Its competing phases and elements may have used any of our builds. Put on one zero, their energies agreed within 0.13 meV per atom in nine of ten, but about one magnetic run in fifty ended in another state."}, "notes": ["The hull is built from a list of measured and predicted phases of these elements, in the same method. Most of those were relaxed by a learned potential and then loosely by DFT, which in a few left the potential's cell as it was.", "In our tests the cohesive energies of 22 transition metals missed by 0.4 eV per atom on average, and a compound carries its elements' errors in proportion.", "The states at the Fermi level are averaged over about 0.1 eV.", "A label such as La1 counts that element's sites, in the structure's order.", "The formation energy is relative to double hcp La, fcc Ag and tetragonal In.", "Our list of phases has no other structure of this formula, so none was compared."], "caution": "Some of these results are doubtful; see the notes after them.", "structure": {"cell": {"a": 5.696, "b": 7.356, "c": 9.316, "beta": 98.72}, "sites": [["La", "2e", 0.1751, 0.25, 0.0505], ["La", "2e", 0.7872, 0.25, 0.6217], ["La", "4f", 0.3142, 0.5225, 0.7205], ["Ag", "2e", 0.6572, 0.25, 0.9465], ["In", "2e", 0.2263, 0.25, 0.4129]], "relaxed_in": "r²SCAN", "before_relaxation": {"source": "a guess, made by putting other elements into a known structure and scaling its cell", "space_group": "P2_1/m", "cell": {"a": 5.622, "b": 7.495, "c": 9.201, "beta": 99.48}, "sites": [["La", "2e", 0.1571, 0.25, 0.0485], ["La", "2e", 0.7918, 0.25, 0.6236], ["La", "4f", 0.3274, 0.5218, 0.7215], ["Ag", "2e", 0.6396, 0.25, 0.9468], ["In", "2e", 0.2251, 0.25, 0.4128]]}}, "values": {"formation_energy_eV_per_atom": -0.316, "energy_above_hull_meV_per_atom": 35, "cohesive_energy_eV_per_atom": 3.81, "band_gap_eV": 0.0, "states_at_fermi_level_per_eV_per_atom": 0.95, "unenhanced_sommerfeld_coefficient_mJ_per_K2_per_mol_of_atoms": 2.24, "density_g_per_cm3": 6.7, "volume_Å3_per_atom": 32.15, "magnetic_order": "ferromagnetic", "kind_of_order_is_decided_in_this_method": true, "net_moment_μB_per_formula_unit": 0.18, "dimensions_of_bonding": 3, "is_polar": false, "nearest_neighbours_Å": {"La–Ag": 2.96, "La–In": 3.34}, "neighbours": {"La1": "4 Ag (1 at 2.96, 1 at 3.05 and 2 at 3.80 Å), 1 In at 3.34 Å and 9 La at 3.73 to 4.26 Å", "La2": "1 Ag at 3.22 Å, 4 In (1 at 3.39, 1 at 3.48 and 2 at 3.69 Å) and 6 La (2 at 3.57, 2 at 3.59 and 2 at 3.61 Å)", "La3": "2 Ag at 3.32 and 3.51 Å, 8 La at 3.35 to 4.11 Å and 3 In (1 at 3.47, 1 at 3.49 and 1 at 3.56 Å)", "Ag": "9 La at 2.96 to 3.80 Å", "In": "11 La at 3.34 to 3.69 Å"}, "lowest_mixture_of_other_formulas": [{"formula": "La3In", "space_group": "P6_3/mmc", "share_of_atoms": 0.667, "formation_energy_eV_per_atom": -0.392, "structure_is_by_analogy": true}, {"formula": "LaAg", "space_group": "Pnma", "share_of_atoms": 0.333, "formation_energy_eV_per_atom": -0.268, "structure_is_by_analogy": true}], "energy_above_that_mixture_meV_per_atom": 35}, "notes_on_the_results": {"notes": ["DFT reaches this structure both by itself and after a learned potential has taken the relaxation's first steps. No distortion of lower symmetry was looked for, except any that an order of spins or orbitals brings, so the crystal may be unstable against one.", "The La₃In in the mixture lies 6 meV per atom below a measured form, which is in space group Pm-3m (COD 1538828).", "DFT often gives a metal weak moments that the real one lacks, so this one's may not be real."]}, "run_times": {"relaxation_and_ground_state": ["The learned potential PET-MAD, first guess at the structure, which DFT may not use (12 atoms): 16 s on 4 vCPUs (AMD EPYC).", "r²SCAN single point, 3 runs (12 atoms): from 29 s (90 k-points, light settings) to 85 s (24 k-points, spin-polarised) on 4 vCPUs (Intel Xeon), summing to 3.1 min.", "r²SCAN single point, 10 runs: from 21 s (12 atoms, 270 k-points) to 4.0 min (12 atoms, 90 k-points, spin-polarised, light settings) on 16 vCPUs (Intel Xeon), summing to 19 min.", "r²SCAN relaxation, 3 runs (12 atoms): from 42 s (112 k-points, 6 steps) to 2.0 min (112 k-points, spin-polarised, 8 steps) on 16 vCPUs (Intel Xeon), summing to 4.0 min.", "r²SCAN single point with band energies (12 atoms, 270 k-points, bands at 208 k-points, spin-polarised): 3.5 min on 16 vCPUs (Intel Xeon).", "Together these used 7.3 vCPU-hours."]}}